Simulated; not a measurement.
{"formula": "La2Sc2Sb2P", "space_group": "I4/mmm", "property": "electric field gradients and quadrupole couplings", "method": {"name": "r²SCAN+rVV10", "program": "dft", "known_error": "In our tests on 74 crystals, 83 quadrupole couplings of various elements lay typically 10% from the measured ones, and within 25% four times in five, though small ones can be far off."}, "notes": ["The gradients are for atoms at rest. Vzz is the tensor's principal value of largest size. A coupling is the size of eQVzz/h, for the isotope's tabulated quadrupole moment Q (Stone, IAEA, INDC(NDS)-0833, 2021).", "Spin–orbit coupling is left out, which can move the gradients at and beside Sb. In our tests it moved some heavy elements' by next to nothing, and Bi's in Bi₂Se₃ by over half."], "caution": "Some of these results are doubtful; see the notes after them.", "values": {"sites": {"La": {"Vzz_1e21_V_per_m2": -11.7, "asymmetry": 0.0, "isotope": "139La", "quadrupole_coupling_size_MHz": 58.3, "highest_NQR_line_MHz": 12.5}, "Sc": {"Vzz_1e21_V_per_m2": -9.34, "asymmetry": 0.06, "isotope": "45Sc", "quadrupole_coupling_size_MHz": 49.7, "highest_NQR_line_MHz": 10.6}, "Sb": {"Vzz_1e21_V_per_m2": -2.45, "asymmetry": 0.0, "Vzz_axis": "along c (towards a neighbouring La)", "isotope": "121Sb", "quadrupole_coupling_size_MHz": 32.1, "highest_NQR_line_MHz": 9.63}, "P": {"Vzz_1e21_V_per_m2": 2.45, "asymmetry": 0.0}}}, "structure": {"cell": {"a": 4.827, "c": 16.577}, "sites": [["La", "4e", 0, 0, 0.1711], ["Sc", "4c", 0, 0.5, 0], ["Sb", "4e", 0, 0, 0.3717], ["P", "2a", 0, 0, 0]], "relaxed_in": "r²SCAN+rVV10", "starting_structure": "a calculated one from the Alexandria database"}, "ground_state": {"method": "r²SCAN+rVV10", "program": "dft", "energy_above_hull_meV_per_atom": 109, "magnetic_order": "none"}, "notes_on_the_results": {"notes": ["By Löwdin's projections, Sb's p orbital along the axis of Vzz holds 1.34 electrons, and the two across it 1.31 each on average. These counts move charge from anions to cations, so they compare only between sites with like neighbours, and to about 0.03 electron. In our tests an imbalance of under 0.2 electron followed the gradient poorly.", "At La, Sc and P, a coarser mesh of k-points may change the gradient by up to a quarter, or by 0.04 × 10²¹ V/m² where it is small."]}, "run_times": {"this_property": ["r²SCAN+rVV10 single point with electric field gradients, 2 runs (7 atoms): 6 s (1,125 k-points) and 16 s (2,304 k-points) on 16 vCPUs (AMD EPYC).", "r²SCAN+rVV10 single point (7 atoms, 512 k-points): 18 s on 4 vCPUs (AMD EPYC).", "Together these used 7.1 vCPU-minutes."]}}